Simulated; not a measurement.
{"formula": "Cs2CoCl4", "space_group": "Pnma", "property": "relaxed structure and formation energy", "method": {"name": "r²SCAN+U+rVV10 (U = 2.3 eV on Co)", "program": "dft", "known_error": "On oxides and halides with a U in our tests, it missed measured formation enthalpies by 0.03 eV per atom and volumes by 2% on average."}, "notes": ["A learned potential took the relaxation's first steps, and DFT finished it. No distortion of lower symmetry was looked for, except any that an order of spins or orbitals brings, so the crystal may be unstable against one.", "The hull is built from a list of measured and predicted phases of these elements, in the same method. Most of those were relaxed by a learned potential and then loosely by DFT, which in a few left the potential's cell as it was.", "The energies of the metals with a U, and of O₂, F₂ and Cl₂, each have a shift that is fitted to measured formation enthalpies.", "A label such as Cs1 counts that element's sites, in the structure's order.", "The formation energy is relative to bcc Cs, Co's fitted energy and Cl₂'s fitted energy.", "In our tests on five chlorides and bromides, the gap in r²SCAN with a U was up to 1.5 eV too narrow.", "r²SCAN+U+rVV10 can choose the wrong magnetic order, or give one to a crystal that really has none."], "caution": "Some of these results are doubtful; see the notes after them.", "structure": {"cell": {"a": 9.742, "b": 7.272, "c": 12.7}, "sites": [["Cs", "4c", 0.0237, 0.25, 0.17], ["Cs", "4c", 0.3599, 0.25, 0.8982], ["Co", "4c", 0.2631, 0.25, 0.5784], ["Cl", "4c", 0.1873, 0.25, 0.4096], ["Cl", "4c", 0.4945, 0.25, 0.6044], ["Cl", "8d", 0.1717, -0.0035, 0.6535]], "relaxed_in": "r²SCAN+U+rVV10 (U = 2.3 eV on Co)", "before_relaxation": {"source": "a calculated one from the Materials Project", "space_group": "Pnma", "cell": {"a": 9.823, "b": 7.376, "c": 12.95}, "sites": [["Cs", "4c", 0.0209, 0.25, 0.1739], ["Cs", "4c", 0.3605, 0.25, 0.9021], ["Co", "4c", 0.2651, 0.25, 0.5779], ["Cl", "4c", 0.188, 0.25, 0.4137], ["Cl", "4c", 0.4931, 0.25, 0.5988], ["Cl", "8d", 0.1767, 0.0016, 0.6524]]}}, "values": {"formation_energy_eV_per_atom": -1.82, "energy_above_hull_meV_per_atom": 0, "band_gap_eV": 3.68, "gap_is_direct": false, "least_direct_gap_eV": 3.7, "density_g_per_cm3": 3.44, "volume_Å3_per_atom": 32.13, "magnetic_order": "antiferromagnetic", "kind_of_order_is_decided_in_this_method": false, "net_moment_μB_per_formula_unit": 0.0, "dimensions_of_bonding": 3, "is_polar": false, "nearest_neighbours_Å": {"Co–Cl": 2.26, "Cs–Cl": 3.43}, "neighbours": {"Cs1": "9 Cl at 3.43 to 3.73 Å", "Cs2": "11 Cl at 3.56 to 4.05 Å and 1 Co at 3.94 Å", "Co": "4 Cl (2 at 2.26, 1 at 2.27 and 1 at 2.28 Å) [CoCl₄ tetrahedron, angles 106 to 117°]", "Cl1": "1 Co at 2.27 Å and 5 Cs at 3.43 to 4.02 Å", "Cl2": "1 Co at 2.28 Å and 5 Cs at 3.50 to 3.96 Å", "Cl3": "1 Co at 2.26 Å and 5 Cs at 3.44 to 4.05 Å"}, "lowest_mixture_of_other_formulas": [{"formula": "Cs3CoCl5", "space_group": "I4/mcm", "share_of_atoms": 0.643, "formation_energy_eV_per_atom": -1.926, "structure_is_from": "the Materials Project"}, {"formula": "CsCoCl3", "space_group": "P6_3/mmc", "share_of_atoms": 0.357, "formation_energy_eV_per_atom": -1.615, "structure_is_from": "the Materials Project"}], "energy_above_that_mixture_meV_per_atom": -5}, "measured": ["The measured magnetic order is antiferromagnetic, at 0.08 K, by neutron diffraction, on a single crystal (Kenzelmann et al., arXiv:cond-mat/0203070, 2002).", "The measured ordered moment of its Co atoms is 1.7 ± 0.4 μB, at 0.08 K, by neutron diffraction, on a single crystal (Kenzelmann et al., arXiv:cond-mat/0203070, 2002).", "The measured Néel temperature is 0.217 K, by neutron diffraction, on a single crystal (Kenzelmann et al., arXiv:cond-mat/0203070, 2002).", "A real order can be non-collinear, or repeat over a longer distance than any of the few arrangements that are calculated.", "An ordered moment that is measured by neutrons includes the orbital part, and in an antiferromagnet is lowered by zero-point fluctuations of the spins, while a calculated one is the spin within a sphere.", "Measured: density 3.34 g/cm³ (K2SO4 type, electron diffraction)."], "notes_on_the_results": {"notes": ["The lowest orders that were compared lie within 1 meV per magnetic atom of each other, so in this method the crystal would order only below about 10 K, if at all, unless other pairs of spins couple more strongly.", "Another structure of this formula, one built by analogy with a form of K₂CoCl₄, in space group P2_1/c, lies 18 meV per atom above the crystal.", "The magnetic order is undecided, since the lowest states are too close to rank with confidence.", "The gap depends on the order: in r²SCAN+U+rVV10 and on the same k-points, another state, with a net moment of 1.5 μB per formula unit, has a gap that is 0.06 eV narrower.", "Occupations of the d shells' natural orbitals, out of 1 for each spin, with U = 2.3 eV on Co: Co, majority 1.00 × 4, 0.99 and minority 0.99 × 2, 0.12, 0.11 × 2.", "The electrons with a U may settle in several states, and this is the lowest that a search found in this cell.", "The band gap is indirect, from the zone-boundary point k = (0, 0.5, 0) to Γ. The least direct gap lies at the zone-boundary point k = (0, 0.5, 0). Here k is in the reciprocal axes of the conventional cell."]}, "run_times": {"relaxation_and_ground_state": ["The learned potential PET-OMat, first guess at the structure, which DFT may not use (28 atoms): 12 s on 4 vCPUs (Intel Xeon).", "r²SCAN+U+rVV10 single point, 5 runs (28 atoms): from 40 s (8 k-points, spin-polarised, light settings) to 5.3 min (12 k-points, spin-polarised) on 4 vCPUs, summing to 10 min.", "r²SCAN+U+rVV10 single point, 18 runs (spin-polarised): from 27 s (28 atoms, 12 k-points, light settings) to 8.1 min (56 atoms, 8 k-points, light settings) on 16 vCPUs, summing to 34 min.", "r²SCAN+U+rVV10 search for the lowest filling of the orbitals, 2 runs (28 atoms, 4 k-points, spin-polarised, light settings): 82 s to 3.8 min each on 4 vCPUs.", "r²SCAN+U+rVV10 relaxation (28 atoms, 12 k-points, spin-polarised, 7 steps): 4.2 min on 16 vCPUs (Intel Xeon).", "r²SCAN+U+rVV10 single point with band energies, 2 runs (28 atoms, 48 k-points, spin-polarised): 3.2 min (bands at 47 k-points) and 4.3 min (bands at 19 k-points) on 16 vCPUs.", "Together these used 13 vCPU-hours."]}}